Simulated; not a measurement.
{"formula": "ZnNiCr4Se8", "space_group": "F-43m", "property": "band gap", "method": {"name": "HSE06, without phonons or spin–orbit coupling", "program": "dft", "known_error": "In our tests on 44 magnetic insulators of 3d metals, HSE06 missed the measured gap, mostly an edge of absorption, by 0.7 eV on average, and was usually too wide."}, "notes": ["The least direct gap is taken within one spin.", "HSE06's band edges were sought on its k-mesh, at points where the ground state's bands lie at or near their edges, and where its own levels pointed to a narrower gap. So a place that symmetry doesn't fix is usually taken from those bands, and is only rough.", "HSE06 can open a false gap in a magnetic chalcogenide, pnictide or intermetallic compound of V, Cr, Fe, Co or Ni that is really a metal, or make a real gap far too wide: in one of our tests three times the measured one.", "Coordinates of k are in the reciprocal axes of the conventional cell.", "The remaining notes are on the crystal's structure and ground state.", "r²SCAN can give a metal moments that are too large, or that the real one lacks, and can choose the wrong order."], "caution": "The crystal's structure or ground state is in some doubt; see the notes after the results.", "structure": {"cell": {"a": 10.467}, "sites": [["Zn", "4a", 0, 0, 0], ["Ni", "4c", 0.25, 0.25, 0.25], ["Cr", "16e", 0.6242, 0.6242, 0.6242], ["Se", "16e", 0.3822, 0.3822, 0.3822], ["Se", "16e", 0.8656, 0.8656, 0.8656]], "relaxed_in": "r²SCAN", "starting_structure": "a calculated one, made by putting other elements into a structure from the Materials Project or the Crystallography Open Database and relaxing it with the learned potential PET-OMat"}, "values": {"band_gap_eV": 0.74, "gap_type": "indirect", "valence_top_at": "Γ", "conduction_bottom_at": "X", "least_direct_gap_eV": 1.28, "least_direct_gap_at": "near k = (0.25, 0.25, 0.25)"}, "ground_state": {"method": "r²SCAN", "program": "dft", "energy_above_hull_meV_per_atom": 5, "band_gap_eV": 0.0, "magnetic_order": "ferrimagnetic"}, "notes_on_the_results": {"notes": ["Both edges belong to the majority spin.", "The structure was relaxed as a metal's, since r²SCAN leaves it no gap.", "The remaining notes are on the crystal's structure and ground state.", "A distortion to a lower symmetry strains the crystal by up to 1.5% and shifts atoms by up to 0.07 Å, which is averaged out in the structure that is given.", "The ground state's bands, in r²SCAN, touch or overlap only slightly, and that functional can close a real gap."]}, "run_times": {"this_property": ["HSE06 single point with band energies (14 atoms, 4×4×4 k-mesh, bands at 3 k-points, spin-polarised): 4.0 min on 16 vCPUs (AMD EPYC).", "PBEsol+U single point, 6 runs (14 atoms, 2×2×2 k-mesh, spin-polarised): 11 to 18 s each on 4 vCPUs (AMD EPYC), summing to 90 s.", "PBEsol+U search for the lowest filling of the orbitals (14 atoms, 2×2×2 k-mesh, spin-polarised, light settings): 51 s on 4 vCPUs (AMD EPYC).", "HSE06 single point with band energies (14 atoms, 4×4×4 k-mesh, bands at 3 k-points, spin-polarised): 6.0 min on 32 vCPUs (AMD EPYC).", "Together these used 4.4 vCPU-hours."]}}